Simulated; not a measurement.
{"formula": "Ca4PdAg3", "space_group": "Pmm2", "property": "electric field gradients and quadrupole couplings", "method": {"name": "r²SCAN", "program": "our DFT code", "known_error": "In our tests on 74 crystals, 83 quadrupole couplings of various elements lay typically 10% from the measured ones, and within 25% four times in five, though small ones can be far off."}, "notes": ["The gradients are for atoms at rest. Vzz is the tensor's principal value of largest size. A coupling is the size of eQVzz/h, for the isotope's tabulated quadrupole moment Q (Stone, IAEA, INDC(NDS)-0833, 2021). A site's number counts its element's sites in the structure's order.", "The gradient at Pd is what is left of large parts that cancel. In our repeats of gradients over 0.3 × 10²¹ V/m² that passed our other checks, our DFT code's and VASP's sizes differed by over a quarter at 3 of 36 sites of Pd and 12 of 55 of Pt."], "caution": "Some of these results are doubtful; see the notes after them.", "structure": {"cell": {"a": 4.087, "b": 4.563, "c": 11.103}, "sites": [["Ca", "1a", 0, 0, 0], ["Ca", "1b", 0, 0.5, 0.2962], ["Ca", "1c", 0.5, 0, 0.5219], ["Ca", "1d", 0.5, 0.5, 0.7904], ["Pd", "1a", 0, 0, 0.7275], ["Ag", "1b", 0, 0.5, 0.5805], ["Ag", "1c", 0.5, 0, 0.2251], ["Ag", "1d", 0.5, 0.5, 0.078]], "relaxed_in": "r²SCAN", "starting_structure": "a calculated one from the Alexandria database"}, "values": {"sites": {"Ca1": {"Vzz_1e21_V_per_m2": -0.28, "asymmetry": 0.88, "Vzz_axis": "along c (towards a neighbouring Pd)", "isotope": "43Ca", "quadrupole_coupling_size_MHz": 0.275, "highest_NQR_line_MHz": 0.054}, "Ca2": {"Vzz_1e21_V_per_m2": -0.42, "asymmetry": 0.26, "Vzz_axis": "along a", "isotope": "43Ca", "quadrupole_coupling_size_MHz": 0.419, "highest_NQR_line_MHz": 0.089}, "Ca3": {"Vzz_1e21_V_per_m2": -0.67, "asymmetry": 0.23, "Vzz_axis": "along a", "isotope": "43Ca", "quadrupole_coupling_size_MHz": 0.657, "highest_NQR_line_MHz": 0.14}, "Ca4": {"Vzz_1e21_V_per_m2": 1.06, "asymmetry": 0.67, "Vzz_axis": "along c (towards a neighbouring Ag)", "isotope": "43Ca", "quadrupole_coupling_size_MHz": 1.04, "highest_NQR_line_MHz": 0.213}, "Pd": {"Vzz_1e21_V_per_m2": -4.4, "asymmetry": 0.49, "isotope": "105Pd", "quadrupole_coupling_size_MHz": 70.2, "highest_NQR_line_MHz": 20.2}, "Ag1": {"Vzz_1e21_V_per_m2": 6.2, "asymmetry": 0.72}, "Ag2": {"Vzz_1e21_V_per_m2": 5.11, "asymmetry": 0.54}, "Ag3": {"Vzz_1e21_V_per_m2": -4.73, "asymmetry": 0.86}}}, "ground_state": {"method": "r²SCAN", "program": "our DFT code", "energy_above_hull_meV_per_atom": 3, "magnetic_order": "none"}, "notes_on_the_results": {"notes": ["At Ca1, a coarser mesh of k-points changes the gradient by 9%.", "At Ca2, a coarser mesh of k-points changes the gradient by 8%.", "At Pd, Ag1, Ag2 and Ag3, a coarser mesh of k-points may change the gradient by up to a quarter, or by 0.04 × 10²¹ V/m² where it is small.", "Where the asymmetry is near 1, Vzz's sign and axis say little."]}, "run_times": {"this_property": ["Our DFT code, r²SCAN single point with electric field gradients, 2 runs (8 atoms): 22 s (880 k-points) and 32 s (1,800 k-points) on 16 vCPUs (AMD EPYC)."]}}